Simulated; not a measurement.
{"formula": "ZrNiZn2", "space_group": "Cmcm", "property": "optical response and colour of a metal", "method": {"name": "r²SCAN", "program": "dft", "known_error": "In our tests on 21 metals, its reflectance near 633 nm missed the measured one by 4 percentage points in the median, but by 19 to 28 in copper, TiN and AuAl₂, and in an earlier test by 38 in VN."}, "notes": ["The spectrum is that of independent particles, without local fields or spin–orbit coupling. The free electrons' damping isn't calculated, but taken as 0.1 eV. The transitions between bands are smeared by 0.1 eV, and their lifetimes, which would smooth peaks and dips, are left out.", "A reflectance is a flat surface's at normal incidence, and the colour is that of its mirror reflection in daylight. They and ε are means over polarisations. The film is free-standing and has that mean ε, and the sunlight is AM1.5G. The sphere is far smaller than the wavelength, and a value for a range is a mean over photon energy.", "The lowest plasmon is taken as the first energy at which ε₁ rises through zero with an ε₂ under 2, or under 5 if that zero is sharp. The strongest peak of energy loss can lie far higher. Over 8 eV ε₁ often grazes zero, so the plasmon can be many eV wide, and another zero could have counted. Its energy hasn't been tested against measurement."], "structure": {"cell": {"a": 4.006, "b": 8.93, "c": 6.722}, "sites": [["Zr", "4c", 0, 0.0715, 0.25], ["Ni", "4c", 0, 0.7831, 0.25], ["Zn", "8f", 0, 0.3624, 0.0548]], "relaxed_in": "r²SCAN", "starting_structure": "a calculated one from the Alexandria database"}, "values": {"unscreened_plasma_energy_of_free_electrons_eV": 3.99, "least_unscreened_plasma_energy_over_polarisations_eV": 3.8, "polarisation_of_plasmon_and_onset": "along a", "lowest_plasmon_eV": 14.67, "interband_onset_eV": null, "reflectance_percent": {"450 nm": 56, "550 nm": 57, "633 nm": 55, "650 nm": 56}, "permittivity_at_633_nm": {"ε1": -0.72, "ε2": 23}, "interband_ε2": {"0.5 eV": 69, "0.75 eV": 46, "1 eV": 31, "1.25 eV": 24, "1.5 eV": 26, "2 eV": 23, "3 eV": 13, "5 eV": 7.3}, "plasmonic_quality_−ε1/ε2_at_633_nm": 0.03, "colour_CIELAB": {"L*": 80, "a*": -1, "b*": 0, "C*": 1}, "sunlight_absorbed_by_an_opaque_piece_percent": 40, "daylight_through_a_10_nm_film_percent": 20, "width_of_hyperbolic_range_eV": 0.0, "absorption_of_a_small_sphere_in_water_um2_per_um3": {"400 to 700 nm": 15, "700 to 1350 nm": 5.4}, "mean_interband_ε2_from_800_to_2500_nm": 36}, "ground_state": {"method": "r²SCAN", "program": "dft", "energy_above_hull_meV_per_atom": 23, "magnetic_order": "none"}, "notes_on_the_results": {"notes": ["The free electrons' plasma energy is 3.99 eV (4.3 along a, 3.9 along b and 3.8 along c). The plasmon is given for light polarised along a, where the crystal conducts best. That polarisation's ε₁ first rises through zero at 3.07 eV, but with an ε₂ of 8.4 that is too damped to count as a plasmon. The lowest zero that is sharp, or has little loss, is the plasmon at 14.67 eV.", "For light polarised along a, the ε₂ of the transitions between bands is already over 1 at 0.3 eV, the lowest energy that is looked at, so no onset is given. A clear window, in which it stays under 1 just above the plasmon, is looked for only where the plasmon lies under 5 eV.", "At 633 nm, by axis, ε is −4.3 + 21i along a, −2.0 + 35i along b and 4.1 + 14i along c. Depending on the polarisation, it reflects 58% along a, 63% along b and 44% along c, a contrast of 19 points.", "The absorption of a small sphere of it in water has no strong, clear peak between 0.5 and 5 eV, but rises to 67 μm² per μm³ by 5 eV. The sphere's plasmon needs ε₁ near −3.5 and a small ε₂.", "From 0.91 eV to 2.77 eV, ε₁ is negative for one polarisation and positive for another, and that is the widest of several such stretches. But to count as hyperbolic it has to be larger in size than ε₂ in both, and no such range is 0.05 eV wide. Within that stretch it comes nearest at 2.17 eV, where ε is −7.2 + 18i along a, −5.1 + 32i along b and 6.4 + 16i along c."]}, "run_times": {"this_property": ["r²SCAN single point with independent-particle optics (8 atoms, 540 k-points, 270-point k-mesh for the optics, 114 bands, k·p interpolation between the k-points): 67 s on 4 vCPUs (AMD EPYC)."]}}